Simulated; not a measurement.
{"formula": "Ir4Zn2GaGe", "space_group": "P4/mmm", "property": "orbital make-up of the electronic states", "method": {"name": "r²SCAN, with Löwdin's projections of the states", "program": "our DFT code", "known_error": "In our tests on 61 crystals, our DFT code and VASP agreed within 0.05 eV on a centre and 1 point on a share nine times in ten, but another choice of orbitals often changes a share by 10 to 60% of itself, and typically moves a centre by 0.1 eV, or by 0.3 for an early metal's d and 0.7 for a metal's p."}, "notes": ["Our DFT code projects the states on free atoms' orbitals, made orthogonal by Löwdin's method, and our own script averages over energy, so counts and shares are approximate.", "A shell's centre is the mean energy of the middle 80% of its filled states, over all its element's atoms, and its marks are the means around their 10% and 90% points. Its count includes its share of the bonds, so a formally empty shell has one too.", "In our tests against measurement (in arXiv:1505.05245 and arXiv:2007.11150), r²SCAN put the d states of Zn and Cd 1.6 to 3.2 eV too high.", "Energies are from the Fermi level, and states are counted down to −12 eV, or −17 for Zn 3d, Ga 4s, Ga 4p, Ge 4s and Ge 4p. A shell may have gaps between its marks, so its centre is a mean and needn't be a level. Weight in a distant band can pull a mark far out, and the centre too.", "Densities of states are of both spins, and are converged to about 5%, except beside narrow peaks and in dips. Those at the Fermi level are averaged over about 0.1 eV, so beside a steep edge they take in its tail.", "The rest of the states lies in shells that aren't named, such as most elements' outer s, or in no orbital, as between the atoms. Most metals' empty p shells aren't projected on, so their neighbours' counts and shares take in part of that weight.", "These states are calculated without spin–orbit coupling, which would split Ir 5d."], "structure": {"cell": {"a": 4.256, "c": 6.027}, "sites": [["Ir", "4i", 0, 0.5, 0.2471], ["Zn", "1a", 0, 0, 0], ["Zn", "1d", 0.5, 0.5, 0.5], ["Ga", "1b", 0, 0, 0.5], ["Ge", "1c", 0.5, 0.5, 0]], "relaxed_in": "r²SCAN", "starting_structure": "a calculated one from the Open Quantum Materials Database"}, "values": {"filled_shells": {"Ir 5d": {"electrons_per_atom": 8.3, "centre_eV": -3.31, "lower_mark_eV": -6.5, "upper_mark_eV": -1.4}, "Zn 3d": {"electrons_per_atom": 10.0, "centre_eV": -7.7, "lower_mark_eV": -8.1, "upper_mark_eV": -6.3}, "Ga 4s": {"electrons_per_atom": 1.2, "centre_eV": -8.47, "lower_mark_eV": -10.1, "upper_mark_eV": -4.2}, "Ga 4p": {"electrons_per_atom": 2.5, "centre_eV": -5.14, "lower_mark_eV": -8.5, "upper_mark_eV": -1.9}, "Ge 4s": {"electrons_per_atom": 1.4, "centre_eV": -10.72, "lower_mark_eV": -12.3, "upper_mark_eV": -5.4}, "Ge 4p": {"electrons_per_atom": 2.9, "centre_eV": -5.73, "lower_mark_eV": -8.6, "upper_mark_eV": -2.3}}, "states_at_the_fermi_level_per_eV_per_atom": 0.16, "mean_states_per_eV_per_atom_in_ranges_from_the_fermi_level": {"−1.5 to 0 eV": 0.43, "−0.3 to 0 eV": 0.17, "0 to 0.3 eV": 0.16, "0 to 1.5 eV": 0.43}, "shares_at_the_fermi_level_percent": {"Ir 5d": 62, "Ge 4p": 7, "Ga 4p": 6, "Ge 4s": 3, "Ga 4s": 3, "Zn 3d": 1, "the rest": 18}, "states_at_the_fermi_level_per_eV_per_atom_of_its_element": {"Ir 5d": 0.2, "Zn 3d": 0.009, "Ga 4s": 0.035, "Ga 4p": 0.07, "Ge 4s": 0.041, "Ge 4p": 0.083}}, "ground_state": {"method": "r²SCAN", "program": "our DFT code", "energy_above_hull_meV_per_atom": 19, "magnetic_order": "none"}, "notes_on_the_results": {"notes": ["Within 1.5 eV of the Fermi level the density of states, per eV and atom and averaged over about 0.1 eV, is highest (1.10) at the lower end of that range. Within 1.5 eV of the Fermi level it is lowest (0.16) at +0.20 eV."]}, "run_times": {"this_property": ["Our DFT code, r²SCAN single point with density of states (8 atoms, 384 k-points, 2,816-point k-mesh for the density of states): 12 s on 16 vCPUs (AMD EPYC)."]}}